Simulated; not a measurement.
{"formula": "RbYMo2O8", "space_group": "P-3m1", "property": "relaxed structure and formation energy", "method": {"name": "r²SCAN", "program": "dft", "known_error": "On oxides and halides in our tests, it missed measured formation enthalpies by 0.07 eV per atom and volumes by 1% on average. Its competing phases and elements may have used any of our builds. Put on one zero, their energies agreed within 0.13 meV per atom in nine of ten, but about one magnetic run in fifty ended in another state."}, "notes": ["A learned potential took the relaxation's first steps, and DFT finished it. No distortion of lower symmetry was looked for, except any that an order of spins or orbitals brings, so the crystal may be unstable against one.", "The hull is built from a list of measured and predicted phases of these elements, in the same method. Most of those were relaxed by a learned potential and then loosely by DFT, which in a few left the potential's cell as it was.", "In our tests the cohesive energies of 22 transition metals missed by 0.4 eV per atom on average, and a compound carries its elements' errors in proportion.", "A label such as O1 counts that element's sites, in the structure's order.", "The formation energy is relative to bcc Rb, hcp Y (ferromagnetic in r²SCAN, unlike the real metal; the moments lower that metal by about 40 meV per Y atom), bcc Mo and O₂ molecules.", "In a wide-gap oxide of Ti, V, Nb, Ta, Mo or W, the gap in r²SCAN is typically 0 to 15% below the measured edge of absorption, by our tests."], "values": {"formation_energy_eV_per_atom": -2.611, "energy_above_hull_meV_per_atom": 28, "cohesive_energy_eV_per_atom": 5.85, "band_gap_eV": 4.48, "gap_is_direct": false, "least_direct_gap_eV": 4.52, "density_g_per_cm3": 3.45, "volume_Å3_per_atom": 19.85, "magnetic_order": "none", "dimensions_of_bonding": 3, "is_polar": false, "nearest_neighbours_Å": {"Mo–O": 1.72, "Y–O": 2.24, "Rb–O": 3.03}, "neighbours": {"Rb": "12 O (6 at 3.03 and 6 at 3.45 Å)", "Y": "6 O at 2.24 Å [YO₆ octahedron, angles 86 to 94°]", "Mo": "4 O (1 at 1.72 and 3 at 1.78 Å) [MoO₄ tetrahedron]", "O1": "1 Mo at 1.72 Å and 3 Rb at 3.45 Å", "O2": "1 Mo at 1.78 Å, 1 Y at 2.24 Å and 1 Rb at 3.03 Å"}, "shortest_distances_of_other_pairs_Å": {"Rb–Y": 3.86, "Rb–Mo": 3.93, "Y–Mo": 3.97}, "lowest_mixture_of_other_formulas": [{"formula": "Y2Mo3O12", "space_group": "C2/c", "share_of_atoms": 0.567, "formation_energy_eV_per_atom": -2.729, "structure_is_by_analogy": true}, {"formula": "Rb5YMo4O16", "space_group": "P2/c", "share_of_atoms": 0.433, "formation_energy_eV_per_atom": -2.444, "structure_is_by_analogy": true}], "energy_above_that_mixture_meV_per_atom": -6}, "structure": {"cell": {"a": 5.971, "c": 7.714}, "sites": [["Rb", "1a", 0, 0, 0], ["Y", "1b", 0, 0, 0.5], ["Mo", "2d", "1/3", "2/3", 0.2455], ["O", "2d", "1/3", "2/3", 0.0224], ["O", "6i", 0.1704, 0.8296, 0.3201]], "relaxed_in": "r²SCAN", "before_relaxation": {"source": "a calculated one from the Alexandria database", "space_group": "P-3m1", "cell": {"a": 6.064, "c": 7.944}, "sites": [["Rb", "1a", 0, 0, 0], ["Y", "1b", 0, 0, 0.5], ["Mo", "2d", "1/3", "2/3", 0.2524], ["O", "2d", "1/3", "2/3", 0.0321], ["O", "6i", 0.1698, 0.8302, 0.3249]]}}, "notes_on_the_results": {"notes": ["Through its 6 O, Y shares corners with 6 Mo. Through its 4 O, Mo shares corners with 3 Y. That count leaves out Rb.", "The crystal lies 28 meV per atom above another structure of this formula, one from the Materials Project in space group Pbcn. That structure has a formation energy of −2.639 eV per atom and 16.3 Å³ per atom, and is listed with 48 atoms in its primitive cell. On its own mesh of k-points, that structure's gap is 4.0 eV in r²SCAN.", "No moments survive from a start with parallel spins.", "The band gap is indirect, from M to Γ. The least direct gap lies at Γ."]}, "run_times": {"relaxation_and_ground_state": ["The learned potential PET-MAD, first guess at the structure, which DFT may not use (12 atoms): 13 s on 4 vCPUs (AMD EPYC).", "r²SCAN single point, 2 runs (12 atoms): 8 s (240 k-points) and 9 s (36 k-points, spin-polarised) on 4 vCPUs (Intel Xeon).", "r²SCAN relaxation (12 atoms, 36 k-points, 4 steps): 7 s on 4 vCPUs (AMD EPYC).", "r²SCAN single point with band energies, 2 runs (12 atoms, 36 k-points): 7 s (bands at 14 k-points) and 10 s (bands at 38 k-points) on 4 vCPUs (Intel Xeon).", "Together these used 3.6 vCPU-minutes."]}}